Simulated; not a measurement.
{"material": "W(110) on NaTaO₃(001) (orthorhombic perovskite structure)", "family": "metal films on oxides and halides", "design": {"metal": "W(110)", "substrate": "NaTaO3(001)"}, "interface": "W(110) on NaTaO₃(001) (orthorhombic perovskite structure)", "metal_structure": "bcc", "model": "A clean film on a clean face, at 0 K. It is strained to a common cell with at least six of its atoms to a layer, and never to a smaller one or a multiple of that, even where the two lattices match, so it usually meets the face at many different sites. The work of adhesion is the work to part them, or twice the metal's surface energy if that is less. The contact angle follows from it by the Young–Dupré equation.", "method": "r²SCAN+rVV10 with PAW at 450 eV, in the DFT code. The learned potential PET-MAD searched for the face's reconstruction and the film's placing, and DFT relaxed the lowest that it found, with the ceramic's lower half held and the film's outer layers rigid. There is no dipole correction. Each material's crystal and surface energy, and an insulator's band edges, were calculated once beforehand, and aren't among this design's timed runs.", "check_against_measurements": {"summary": "The work of adhesion was compared with published wetting, mostly read at second hand (Harding 1970, Ogino 1973, Li 1992, Gladkikh 2015, and others). Nearly all is of liquid drops, whose works were divided by 0.78, the median ratio of the liquids' measured tensions to the calculated surface energies. On 46 pairs, changes were 0.73 J/m² off, against 0.84 for predicting none, but changes of substrate alone were no better than predicting none, and Fe, Co and Ni on silica came out about 1 J/m² too low. So the least change is supported only for a change of metal. A single contact angle, fitted to all pairs, does better, at 0.60. Pairs that reacted in the laboratory were left out, though some are allowed here, such as Ti on MgO. The angle was not scored, and the height and the barrier are unchecked. Three pairs that were found later, on Y₂O₃ and BaTiO₃, were missed by 0.4 to 0.6 J/m², and leave those figures nearly as they are. Only 16 of the listed crystals were compared, so the rest are unchecked, as are films of Sb, Bi and compounds.", "properties": {"work of adhesion": {"bar": "missed, with an error in a change of 0.73 J/m² where at most 0.45 was allowed, and 73% of signs right where 80% were needed", "least_change_taken_as_resolved": "0.8 J/m²"}}, "failed": {"a work of adhesion's change between two substrates": "an error in a change of 0.68 J/m², against a bar of 0.45 and 0.60 for predicting no change"}}, "warnings": ["A barrier below about 1 eV may be no barrier at all, since r²SCAN's Fermi level stops near its own conduction edge, which lies up to 0.8 eV below HSE06's.", "There is no Hubbard U, and no spin unless the metal is a magnet, so electrons that pass to the oxide's cations are poorly described."], "caution": "Some of these results are doubtful; see the notes after them.", "work_of_adhesion_J_per_m2": 1.93, "work_to_part_J_per_m2": 1.93, "work_to_part_before_sides_relax_J_per_m2": 4.53, "work_to_part_by_PET_MAD_J_per_m2": 1.34, "given_back_as_sides_relax_J_per_m2": {"film": 0.16, "ceramic": 2.43}, "contact_angle_degrees": 120, "metal_surface_energy_J_per_m2": 3.91, "ceramic_surface_energy_mean_of_both_faces_J_per_m2": 1.4, "first_layer_above_highest_ceramic_atom_angstrom": 1.38, "first_layer_to_nearest_ceramic_atom": {"W–O": {"least_angstrom": 2.06, "mean_angstrom": 2.31, "film_atoms": 6, "film_atoms_near_the_least": 5, "near_means_within_angstrom": 0.35}, "W–Na": {"least_angstrom": 2.99, "mean_angstrom": 3.37, "film_atoms": 6, "film_atoms_near_the_least": 2, "near_means_within_angstrom": 0.35}, "W–Ta": {"least_angstrom": 2.78, "mean_angstrom": 3.23, "film_atoms": 6, "film_atoms_near_the_least": 3, "near_means_within_angstrom": 0.35}}, "in_the_top_angstrom_of_a_cell_of_the_bare_face": "4 O and 2 Na", "area_angstrom2": 42.6, "film_principal_strains": [0.0052, -0.0001], "angle_as_laid_between_film_shortest_in_plane_bond_and_face_shortest_repeat_degrees": 0.0, "k_mesh": [5, 3, 1], "electron_barrier_with_HSE06_edges_eV": 0.24, "ceramic_HSE06_gap_on_its_mesh_eV": 4.28, "barrier_range_over_the_middle_atoms_eV": 0.98, "barrier_definition": "The bulk's HSE06 conduction edge, lined up on the electrostatic potential at the slab's middle atoms, less the slab's r²SCAN+rVV10 Fermi level. The range is the span of those atoms' line-ups. That span is between single sites of a thin, relaxed slab, and isn't the mean's error. In 173 test designs the innermost atoms alone moved the mean by at most about 0.25 eV.", "bulk_HSE06_and_r2SCAN_edges_seconds_on_16_CPUs": 293, "crystals": ["NaTaO₃ is indexed in Pnma, with a = 5.504 Å, b = 7.742 Å, c = 5.435 Å, as DFT relaxed it. It started from the Crystallography Open Database's entry 2310716, which PET-MAD relaxed first."], "structure_relaxed_by_PET_MAD": {"cell_angstrom": [[5.504, 0.0, 0.0], [0.0, 7.742, 0.0], [0.0, 0.0, 29.54]], "elements": ["O", "O", "O", "Na", "Ta", "Ta", "Na", "O", "O", "O", "O", "O", "O", "Na", "Ta", "Ta", "Na", "O", "O", "O", "O", "O", "O", "Na", "Ta", "Ta", "Na", "O", "O", "O", "O", "O", "O", "Na", "Ta", "Ta", "Na", "O", "O", "O", "W", "W", "W", "W", "W", "W", "W", "W", "W", "W", "W", "W", "W", "W", "W", "W", "W", "W", "W", "W", "W", "W", "W", "W"], "positions_angstrom": [[1.671, 3.806, 5.5], [1.671, 0.068, 5.5], [5.296, 5.808, 6.092], [2.882, 1.936, 6.284], [0.219, 7.708, 6.546], [0.219, 3.908, 6.546], [2.884, 5.808, 6.002], [5.274, 1.937, 6.453], [3.812, 4.049, 7.518], [3.812, 7.566, 7.518], [1.047, 4.083, 8.182], [1.047, 7.533, 8.182], [2.613, 1.936, 8.829], [5.495, 5.808, 9.321], [2.897, 0.017, 9.145], [2.897, 3.856, 9.145], [0.255, 1.936, 9.333], [2.808, 5.807, 9.508], [4.342, 3.581, 10.346], [4.342, 0.29, 10.346], [1.61, 3.614, 10.837], [1.59, 0.251, 10.811], [0.155, 5.799, 11.683], [2.922, 1.888, 11.867], [0.07, 0.024, 11.961], [0.068, 3.842, 11.923], [2.723, 5.848, 11.845], [5.318, 1.943, 12.268], [3.993, 4.269, 13.182], [3.954, 7.41, 13.122], [1.153, 3.897, 13.615], [1.196, 7.686, 13.587], [3.025, 1.958, 14.266], [0.013, 5.802, 14.343], [2.81, 7.806, 14.723], [2.765, 3.889, 14.639], [-0.015, 1.888, 14.573], [2.438, 5.806, 15.106], [4.554, 4.098, 15.938], [4.498, -0.412, 15.735], [5.022, 5.91, 17.309], [7.566, 5.906, 17.197], [6.889, 8.514, 17.413], [5.951, 11.016, 17.357], [4.027, 8.478, 17.404], [8.659, 11.064, 17.364], [4.05, 4.602, 19.545], [6.812, 4.572, 19.557], [5.9, 7.154, 19.571], [4.981, 9.755, 19.588], [8.646, 7.142, 19.547], [7.732, 9.734, 19.617], [4.978, 5.868, 21.805], [7.73, 5.868, 21.805], [6.812, 8.448, 21.805], [5.895, 11.029, 21.805], [4.061, 8.448, 21.805], [8.647, 11.029, 21.805], [4.06, 4.577, 24.04], [6.812, 4.577, 24.04], [5.895, 7.158, 24.04], [4.978, 9.739, 24.04], [8.647, 7.158, 24.04], [7.73, 9.739, 24.04]]}, "structure_relaxed_by_DFT": {"cell_angstrom": [[5.504, 0.0, 0.0], [0.0, 7.742, 0.0], [0.0, 0.0, 29.54]], "elements": ["O", "O", "O", "Na", "Ta", "Ta", "Na", "O", "O", "O", "O", "O", "O", "Na", "Ta", "Ta", "Na", "O", "O", "O", "O", "O", "O", "Na", "Ta", "Ta", "Na", "O", "O", "O", "O", "O", "O", "Na", "Ta", "Ta", "Na", "O", "O", "O", "W", "W", "W", "W", "W", "W", "W", "W", "W", "W", "W", "W", "W", "W", "W", "W", "W", "W", "W", "W", "W", "W", "W", "W"], "positions_angstrom": [[1.671, 3.806, 5.5], [1.671, 0.068, 5.5], [5.296, 5.808, 6.092], [2.882, 1.936, 6.284], [0.219, 7.708, 6.546], [0.219, 3.908, 6.546], [2.884, 5.808, 6.002], [5.274, 1.937, 6.453], [3.812, 4.049, 7.518], [3.812, 7.566, 7.518], [1.047, 4.083, 8.182], [1.047, 7.533, 8.182], [2.613, 1.936, 8.829], [5.495, 5.808, 9.321], [2.897, 0.017, 9.145], [2.897, 3.856, 9.145], [0.255, 1.936, 9.333], [2.808, 5.807, 9.508], [4.342, 3.581, 10.346], [4.342, 0.29, 10.346], [1.624, 3.604, 10.805], [1.596, 0.253, 10.776], [0.193, 5.798, 11.647], [2.927, 1.856, 11.866], [0.073, 0.017, 11.974], [0.088, 3.845, 11.916], [2.727, 5.88, 11.876], [5.33, 1.949, 12.224], [4.05, 4.295, 13.16], [3.989, 7.401, 13.1], [1.197, 3.879, 13.574], [1.216, 7.72, 13.553], [3.11, 1.969, 14.205], [0.049, 5.804, 14.302], [2.813, 7.844, 14.753], [2.816, 3.886, 14.606], [0.013, 1.9, 14.51], [2.447, 5.805, 15.019], [4.629, 4.117, 15.891], [4.481, -0.509, 15.707], [5.063, 5.86, 17.252], [7.629, 5.893, 17.124], [6.932, 8.484, 17.319], [5.974, 10.981, 17.291], [4.107, 8.453, 17.326], [8.682, 11.035, 17.293], [4.119, 4.582, 19.462], [6.869, 4.565, 19.464], [5.967, 7.153, 19.482], [5.044, 9.753, 19.501], [8.718, 7.133, 19.463], [7.799, 9.724, 19.517], [5.046, 5.856, 21.718], [7.798, 5.856, 21.718], [6.881, 8.437, 21.718], [5.963, 11.018, 21.718], [4.129, 8.437, 21.718], [8.715, 11.018, 21.718], [4.129, 4.566, 23.954], [6.881, 4.566, 23.954], [5.963, 7.147, 23.954], [5.046, 9.728, 23.954], [8.715, 7.147, 23.954], [7.798, 9.728, 23.954]]}, "notes_on_the_results": {"warnings": ["The ceramic's top, from which the height is taken, is at its highest O, and 0.24 Å above the bare face's. Of the atoms in its outer 1 Å, 1 of 4 O has risen by 0.24 Å, 1 of 1 Ta has risen by 0.16 Å, 1 of 4 O has sunk by 0.49 Å and 2 of 2 Na have sunk by 0.36 to 0.85 Å. The rest have kept their heights within 0.1 Å."]}, "run_times": ["search of a film's placings with PET-MAD (64 atoms): 86 s on 16 vCPUs (AMD EPYC).", "r²SCAN+rVV10 relaxation of a slab, 5 runs (24 to 64 atoms): 36 to 343 s each on 16 vCPUs (AMD EPYC, Intel Xeon).", "r²SCAN+rVV10 levels of a slab (64 atoms): 28 s on 16 vCPUs (AMD EPYC)."]}